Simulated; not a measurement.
{"formula": "Cd(XeF2)(BF4)2", "space_group": "P2_1/c", "property": "refractive index and optical absorption", "method": {"name": "r²SCAN+rVV10 by independent particles, moved to HSE06's gap, without excitons, local fields, phonons or spin–orbit coupling", "program": "dft", "known_error": "In our tests on 54 crystals with direct gaps over 1.2 eV, it missed the refractive index measured below the gap by 3% on average, while Abbe numbers were about a quarter too high, and absorption near the edge was often only half the measured."}, "notes": ["Local fields would lower the index and the absorption most for light polarised perpendicular to its layers. In our tests on four layered semiconductors, that index less the one within the layers was 0.2 to 0.6 too high, so a large birefringence may be half the real one, and a small one many times too small or of the wrong sign. If p, d or f levels of Xe form a band edge, spin–orbit coupling mixes them, which can brighten a weak or forbidden transition, though not one that parity forbids, and can shrink the spread between polarisations.", "The onsets rest on HSE06's gap, which is too narrow in such halides, and leave out excitons, which lower a real edge and so take back part of that error. In our tests on five, that gap lay from 1.5 eV under the measured edge of absorption to 0.3 above it.", "The remaining notes are on the crystal's structure and ground state.", "The gap of a halide in r²SCAN+rVV10 is typically 25 to 35% too narrow, by our tests.", "With spin–orbit coupling a gap in r²SCAN+rVV10 is usually too narrow, so it needn't be nearer the real one than the gap without."], "caution": "Some of these results are doubtful; see the notes after them.", "structure": {"cell": {"a": 10.478, "b": 9.035, "c": 8.573, "beta": 110.16}, "sites": [["Cd", "4e", 0.1375, 0.0358, 0.3445], ["B", "4e", 0.0776, 0.7209, 0.5233], ["B", "4e", 0.2102, 0.0996, 0.7865], ["Xe", "4e", 0.4517, 0.7083, 0.8484], ["F", "4e", 0.0334, 0.6701, 0.1106], ["F", "4e", 0.0353, 0.1534, 0.0915], ["F", "4e", 0.0725, 0.0817, 0.7714], ["F", "4e", 0.1567, 0.6154, 0.6339], ["F", "4e", 0.1586, 0.7087, 0.9455], ["F", "4e", 0.2208, 0.0916, 0.626], ["F", "4e", 0.2503, 0.244, 0.8508], ["F", "4e", 0.2915, 0.5037, 0.3887], ["F", "4e", 0.3582, 0.5324, 0.922], ["F", "4e", 0.4604, 0.1252, 0.2226]], "relaxed_in": "r²SCAN+rVV10", "starting_structure": "a measured one from the Crystallography Open Database"}, "values": {"refractive_index_at_long_wavelengths": 1.51, "electronic_permittivity": 2.27, "refractive_index_at_589_nm": 1.52, "refractive_index_at_589_nm_by_polarisation": {"at 46° from c": 1.44, "at 26° from a": 1.54, "along b": 1.58}, "birefringence_at_long_wavelengths": 0.135, "birefringence_at_589_nm": 0.148, "abbe_number": 51, "onset_of_direct_absorption_at_1_per_μm_eV": 5.28, "onset_above_band_gap_eV": 0.37, "onset_of_direct_absorption_at_10_per_μm_eV": 6.65, "direct_absorption_at_589_nm_per_μm": 0, "efficiency_of_an_ideal_solar_cell_0.5_μm_thick_by_direct_absorption_percent": 0.0}, "ground_state": {"method": "r²SCAN+rVV10", "program": "dft", "energy_above_hull_meV_per_atom": 3, "magnetic_order": "none"}, "notes_on_the_results": {"notes": ["Every transition is moved up by 1.27 eV, which makes the least direct gap 4.92 eV, as in HSE06. That is also its band gap, to within 0.02 eV.", "The transition across r²SCAN+rVV10's least direct gap, at Γ, is forbidden or nearly so: its Kane energy 2|p|²/m is under 0.01 eV. The first transition at that point whose mean Kane energy is 1 eV or more lies 1.76 eV higher.", "Direct absorption that is under 1 per μm, but can still matter in a thick piece, begins at the least direct gap of 4.92 eV.", "Some polarisation reaches 1 per μm at 5.00 eV, and at 6.52 eV all of them do, a spread of 1.52 eV. The first polarisation lies along b and the last nearly perpendicular to the ab plane, 90° apart. In between, the strongest absorption falls back to 0.56 per μm, at 6.16 eV.", "Up to 12 eV, the mean ε₂, smoothed by 0.1 eV, has peaks of 0.17 at 5.5 eV, 3.5 at 7.3 eV and 0.75 at 9.7 eV.", "Spin–orbit coupling, which is left out, narrows the least direct gap by 0.14 eV, and may move the onsets by as much.", "The remaining notes are on the crystal's structure and ground state.", "The ground state's band edges weren't searched for again with spin–orbit coupling, so its gap with that may be too wide."]}, "run_times": {"this_property": ["HSE06 single point with band energies (56 atoms, 6 k-points, bands at 6 k-points): 45 s on 16 vCPUs (AMD EPYC).", "r²SCAN+rVV10 single point with independent-particle optics (56 atoms, 24 k-points, 372 bands, k·p interpolation between the k-points): 1.9 min on 16 vCPUs (Intel Xeon).", "r²SCAN+rVV10 single point with independent-particle optics (56 atoms, 24 k-points, 1 k-point for the optics, 95 empty bands): 79 s on 16 vCPUs (Intel Xeon).", "Together these used 63 vCPU-minutes."]}}